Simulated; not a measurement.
{"formula": "Cu4CoGe2S7", "space_group": "C2", "property": "Bader charges", "method": {"name": "r²SCAN, with Bader's analysis of the density", "program": "our DFT code", "known_error": "In our tests on over 100 crystals, our DFT code's and VASP's mean charges of an element differed by 0.01 e in the median, and by about 0.3 e at most, in perchlorates, where our DFT code's match a calculation with all the electrons."}, "notes": ["A Bader charge is not an oxidation state: in a salt it's usually smaller, and in an alloy it also counts how the atoms share the space.", "Our own script averages the atoms' charges, and gives any maximum of the density on a bond between two like atoms of a non-metal or metalloid to those atoms.", "The remaining notes are on the crystal's structure and ground state.", "r²SCAN can choose the wrong magnetic order, or give one to a crystal that really has none."], "caution": "The crystal's structure or ground state is in some doubt; see the notes after the results.", "structure": {"cell": {"a": 11.731, "b": 5.283, "c": 8.289, "beta": 98.02}, "sites": [["Cu", "4c", 0.1423, 0, 0.4335], ["Cu", "4c", 0.2124, 0.5056, 0.1425], ["Co", "2a", 0, 0.0104, 0], ["Ge", "4c", 0.0743, 0.5206, 0.7192], ["S", "2b", 0, 0.2644, 0.5], ["S", "4c", 0.0713, 0.7604, 0.2147], ["S", "4c", 0.1432, 0.2577, 0.9251], ["S", "4c", 0.2166, 0.7507, 0.6452]], "relaxed_in": "r²SCAN", "starting_structure": "a calculated one from the Open Quantum Materials Database"}, "values": {"mean_charges_e": {"Cu": 0.55, "Co": 0.89, "Ge": 1.32, "S": -0.82}, "mean_basin_volumes_Å3": {"Cu": 13.5, "Co": 12.8, "Ge": 13.5, "S": 22.9}}, "ground_state": {"method": "r²SCAN", "program": "our DFT code", "energy_above_hull_meV_per_atom": 1, "magnetic_order": "antiferromagnetic"}, "notes_on_the_results": {"notes": ["The remaining notes are on the crystal's structure and ground state.", "Without a U, the gap in r²SCAN of a compound with moments on an open d shell can be several times too narrow."]}, "run_times": {"this_property": ["Our DFT code, r²SCAN single point with Bader charges (28 atoms, 96 k-points, spin-polarised): 2.6 min on 16 vCPUs (AMD EPYC)."]}}